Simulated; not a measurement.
{"formula": "CaNi3Ge2", "space_group": "P6/mmm", "property": "electric field gradients and quadrupole couplings", "method": {"name": "r²SCAN", "program": "our DFT code", "known_error": "In our tests on 74 crystals, 83 quadrupole couplings of various elements lay typically 10% from the measured ones, and within 25% four times in five, though small ones can be far off."}, "notes": ["The gradients are for atoms at rest. Vzz is the tensor's principal value of largest size. A coupling is the size of eQVzz/h, for the isotope's tabulated quadrupole moment Q (Stone, IAEA, INDC(NDS)-0833, 2021).", "The gradient at Ni is less sure than the known error says. In our repeats of gradients over 0.3 × 10²¹ V/m² that passed our other checks, our DFT code's and VASP's sizes differed by over a quarter at 17 of 48 sites of Ni and 12 of 44 of Ir, against 4% of all others."], "caution": "Some of these results are doubtful; see the notes after them.", "structure": {"cell": {"a": 5.297, "c": 3.669}, "sites": [["Ca", "1a", 0, 0, 0], ["Ni", "3g", 0.5, 0, 0.5], ["Ge", "2c", "1/3", "2/3", 0]], "relaxed_in": "r²SCAN", "starting_structure": "a calculated one from the Alexandria database"}, "values": {"sites": {"Ca": {"Vzz_1e21_V_per_m2": 0.88, "asymmetry": 0.0, "Vzz_axis": "along c", "isotope": "43Ca", "quadrupole_coupling_size_MHz": 0.866, "highest_NQR_line_MHz": 0.185}, "Ni": {"Vzz_1e21_V_per_m2": -2.57, "asymmetry": 0.01, "isotope": "61Ni", "quadrupole_coupling_size_MHz": 10.1, "highest_NQR_line_MHz": 5.03}, "Ge": {"Vzz_1e21_V_per_m2": -11.1, "asymmetry": 0.0, "isotope": "73Ge", "quadrupole_coupling_size_MHz": 52.5, "highest_NQR_line_MHz": 8.75}}}, "ground_state": {"method": "r²SCAN", "program": "our DFT code", "energy_above_hull_meV_per_atom": 41, "magnetic_order": "none"}, "notes_on_the_results": {"notes": ["At Ca, a coarser mesh of k-points changes the gradient by 7%.", "At Ni and Ge, a coarser mesh of k-points may change the gradient by up to a quarter, or by 0.04 × 10²¹ V/m² where it is small.", "The remaining notes are on the crystal's structure and ground state.", "The crystal lies 41 meV per atom above another structure of this formula, one built by analogy with a form of SrNi₃Ge₂, in space group P6_3/mmc."]}, "run_times": {"this_property": ["Our DFT code, r²SCAN single point with electric field gradients, 2 runs (6 atoms): 13 s (2,448 k-points) and 25 s (5,632 k-points) on 4 vCPUs (AMD EPYC)."]}}